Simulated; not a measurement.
{"formula": "YPO4", "space_group": "I4_1/amd", "property": "the band gap in LAK, TASK, mTASK or HLE17, semilocal stand-ins for a hybrid", "method": {"name": "a meta-GGA made for gaps, starting from the crystal as relaxed in r²SCAN", "program": "VASP 6.6.1", "settings": {"functional": "LAK"}, "run_in": "LAK", "in_general": "Each meta-GGA is self-consistent on the ground state's structure and magnetic order, without spin–orbit coupling. Against measured gaps, our mean signed errors for s–p semiconductors and for insulators over 4.5 eV were: TASK +0.1 and −0.5 eV, mTASK +0.4 and +0.5, LAK −0.2 and −2.4, HLE17 −0.3 and −1.7, and r²SCAN −0.6 and −2.5. All were low for oxides with empty d shells, and TASK averaged −0.7 in oxides and fluorides. VASP gives the levels, and our own scripts find the band edges. Any check in GPAW calls Libxc through a wrapper of our own for LAK and HLE17, and makes some of its PAW files afresh."}, "values": {"band_gap_in_LAK_in_eV": 6.66, "excess_of_the_least_direct_gap_over_the_band_gap_in_LAK_in_eV": 0.19}, "structure": {"origin_choice": 2, "cell": {"a": 6.904, "c": 6.026}, "sites": [["Y", "4a", 0, 0.75, 0.125], ["P", "4b", 0, 0.25, 0.375], ["O", "16h", 0, 0.0754, 0.2157]], "relaxed_in": "r²SCAN", "starting_structure": "a measured one from the Crystallography Open Database"}, "notes_on_the_results": {"notes": ["Band gap in LAK, by VASP, on the structure that r²SCAN gave: 6.66 eV, indirect, from Γ to a point near k = (0.33, 0.33, 0). The least direct gap is 6.86 eV, at a point near k = (0.14, 0.14, 0). Here k is in the reciprocal axes of the conventional cell.", "Band gap in r²SCAN itself, by our DFT code in the ground state: 6.59 eV, indirect, from Γ to a point near k = (0.36, 0.36, 0)."]}, "run_times": {"this_calculation": ["VASP, LAK ground state and band-edge search (12 atoms, 4×4×4 k-mesh): 3.0 min on 16 vCPUs (AMD EPYC)."]}}